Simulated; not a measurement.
{"formula": "C15H19ClN2OS", "space_group": "P-1", "property": "band gap", "method": {"name": "HSE06, without phonons or spin–orbit coupling, but for the values that name the coupling", "program": "dft", "known_error": ""}, "notes": ["Coordinates of k are in the reciprocal axes of the conventional cell."], "structure": {"cell": {"a": 4.786, "b": 11.247, "c": 14.868, "alpha": 69.95, "beta": 84.02, "gamma": 80.98}, "sites": [["C", "2i", 0.0119, 0.0498, 0.3551], ["C", "2i", 0.0533, 0.6051, 0.0804], ["C", "2i", 0.0688, 0.1277, 0.1823], ["C", "2i", 0.1225, 0.9514, 0.8227], ["C", "2i", 0.1307, 0.1294, 0.2715], ["C", "2i", 0.1739, 0.0298, 0.6517], ["C", "2i", 0.1713, 0.3945, 0.7088], ["C", "2i", 0.2063, 0.2118, 0.0945], ["C", "2i", 0.2464, 0.03, 0.7396], ["C", "2i", 0.2684, 0.6096, 0.5944], ["C", "2i", 0.2949, 0.4671, 0.6099], ["C", "2i", 0.2853, 0.5614, 0.7731], ["C", "2i", 0.3166, 0.4191, 0.7864], ["C", "2i", 0.3486, 0.2277, 0.9274], ["C", "2i", 0.4068, 0.6339, 0.6735], ["H", "2i", 0.0216, 0.5351, 0.0484], ["H", "2i", 0.0564, 0.5741, 0.286], ["H", "2i", 0.0438, 0.6489, 0.5944], ["H", "2i", 0.0649, 0.0495, 0.4242], ["H", "2i", 0.0617, 0.5987, 0.7802], ["H", "2i", 0.1581, 0.681, 0.0286], ["H", "2i", 0.1784, 0.9514, 0.8916], ["H", "2i", 0.1891, 0.5575, 0.1402], ["H", "2i", 0.1904, 0.4496, 0.5544], ["H", "2i", 0.1968, 0.292, 0.7211], ["H", "2i", 0.2789, 0.0657, 0.0383], ["H", "2i", 0.2772, 0.1921, 0.2745], ["H", "2i", 0.3622, 0.6603, 0.5241], ["H", "2i", 0.3974, 0.09, 0.7438], ["H", "2i", 0.3781, 0.736, 0.6632], ["H", "2i", 0.392, 0.5773, 0.8289], ["H", "2i", 0.3643, 0.3958, 0.3314], ["H", "2i", 0.5194, 0.4295, 0.6036], ["H", "2i", 0.459, 0.6166, 0.2195], ["O", "2i", 0.2791, 0.3135, 0.0891], ["N", "2i", 0.2148, 0.3431, 0.8828], ["N", "2i", 0.245, 0.1635, 0.0194], ["S", "2i", 0.3728, 0.8463, 0.1213], ["Cl", "2i", 0.3223, 0.1321, 0.5478]], "relaxed_in": "r²SCAN+rVV10", "starting_structure": "a measured one from the Crystallography Open Database"}, "values": {"band_gap_eV": 3.59, "gap_type": "indirect, but nearly direct", "valence_top_at": "zone-boundary point k = (0.5, 0, 0)", "conduction_bottom_at": "Γ", "least_direct_gap_eV": 3.62, "least_direct_gap_at": "Γ", "band_gap_with_spin_orbit_eV": 3.59}, "ground_state": {"method": "r²SCAN+rVV10", "program": "dft", "energy_above_hull_meV_per_atom": 174, "band_gap_eV": 2.75, "magnetic_order": "none"}, "notes_on_the_results": {"notes": ["Spin–orbit coupling doesn't change the gap in r²SCAN on this structure, and so is taken not to change HSE06's.", "The remaining notes are on the crystal's structure and ground state.", "Its volume ends 7% smaller than in the measured structure from which it began. The calculation leaves out thermal and zero-point expansion."]}, "run_times": {"this_property": ["HSE06 single point with band energies (78 atoms, 12 k-points, bands at 5 k-points): 68 s on 32 vCPUs (Intel Xeon).", "r²SCAN single point, 2 runs (78 atoms): 8 s (16 k-points) and 22 s (60 k-points) on 16 vCPUs (AMD EPYC).", "r²SCAN single point with band energies, 2 runs (78 atoms, 16 k-points): 12 s (bands at 22 k-points) and 35 s (bands at 79 k-points) on 16 vCPUs (AMD EPYC).", "r²SCAN+SOC single point with band energies (78 atoms, 16 k-points, with a search for the band edges over many further k-points): 24 s on 16 vCPUs (AMD EPYC).", "Together these used 63 vCPU-minutes.", "Of these, the runs added for a study of the band edges with spin–orbit coupling (methods run: r²SCAN, r²SCAN+SOC) used 27 vCPU-minutes.", "A calculation may also rest on runs that weren't added for it."]}}